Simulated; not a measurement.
{"formula": "Ca2Ir2O7", "space_group": "Fd-3m", "property": "surface energy and work function", "of": {"face": "(1 1 0)", "terminations": ["CaO2 (out of CaIrO3), with 2 O at 1.42 Å beneath it as cut", "IrO (out of CaIrO3), with 2 O at 1.42 Å beneath it as cut"]}, "method": {"name": "r²SCAN on a slab", "program": "dft"}, "notes": ["The cut shares one plane's atoms unevenly between the two sides, and a face that ends in a whole plane can have very different values.", "The cut breaks 10.9 Ca–O (2.21 to 2.56 Å) and 8.2 Ir–O (1.95 Å) bonds per nm², for the two new faces together.", "The slab's two sides differ, so its energy and stress are their means, and any pair of numbers is in the order of the terminations.", "The slab is bare and stoichiometric. A learned potential (PET-OMat) chose its cut and starting positions, from which r²SCAN relaxed it, with its middle held.", "The values leave out spin–orbit coupling.", "The remaining notes are on the crystal's structure and ground state.", "Without a U, r²SCAN can turn an insulating oxide or halide with moments into a metal.", "r²SCAN can give a metal moments that are too large, or that the real one lacks, and can choose the wrong order."], "caution": "Some of these results are doubtful; see the notes after them.", "values": {"mean_surface_energy_J_per_m2": null, "work_function_eV": null}, "structure": {"origin_choice": 2, "cell": {"a": 10.189}, "sites": [["Ca", "16c", 0, 0, 0], ["Ir", "16d", 0.5, 0.5, 0.5], ["O", "8a", 0.125, 0.125, 0.125], ["O", "48f", 0.4279, 0.125, 0.125]], "relaxed_in": "r²SCAN", "starting_structure": "a calculated one from the Alexandria database", "slab": {"atoms": 66, "thickness_A": 10.8, "surface_cell": {"a": 7.21, "b": 10.19, "gamma": 90.0}}}, "ground_state": {"method": "r²SCAN", "program": "dft", "energy_above_hull_meV_per_atom": 0, "magnetic_order": "ferromagnetic"}, "notes_on_the_results": {"notes": ["The slab, or the cell that it's set against, may not have kept the crystal's state of spins and orbitals. So its figures are unreliable, and none is given as a value.", "The remaining notes are on the crystal's structure and ground state.", "The moments vanish in a run with spin–orbit coupling, so the magnetic order that is given may exist only without it."], "on_the_method": {"known_error": "None applies, since it gives no value."}}, "run_times": {"this_property": ["The learned potential PET-OMat, first guess at the structure, which DFT may not use (22 atoms): 8 s on 4 vCPUs (Intel Xeon).", "The learned potential PET-OMat, screening and relaxations of candidate slabs, 4 runs: from 94 s (at most 96 atoms, 1 face) to 2.7 min (at most 96 atoms, 4 faces) on 16 vCPUs, summing to 9.1 min.", "r²SCAN relaxation in a fixed cell (44 atoms, 25 k-points, spin-polarised, cell with vacuum, 6 steps): 7 s on one H100 GPU.", "r²SCAN relaxation in a fixed cell, 5 runs (spin-polarised, cell with vacuum): from 2.6 min (44 atoms, 25 k-points, 6 steps) to 9.8 min (44 atoms, 25 k-points, 12 steps) on 16 vCPUs (Intel Xeon), summing to 30 min.", "r²SCAN single point, 2 runs (spin-polarised): 4.0 min (44 atoms, 64 k-points, cell with vacuum) and 4.3 min (22 atoms, 768 k-points) on 4 vCPUs.", "r²SCAN single point, 7 runs (spin-polarised): from 3.2 min (44 atoms, 64 k-points, cell with vacuum) to 11 min (66 atoms, 48 k-points, cell with vacuum) on 16 vCPUs (Intel Xeon), summing to 47 min.", "Together these used 23 vCPU-hours and 7 s of an H100.", "These runs were for 6 cuts of its faces together."]}}